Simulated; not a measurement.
{"formula": "LiSi2B", "space_group": "P4_2/nmc", "property": "dielectric response", "method": {"name": "r²SCAN perturbation theory, at 0 K", "program": "dft", "known_error": "In our tests against measurements, in r²SCAN, electronic permittivities of main-group and closed-shell compounds were typically 4% too high (65 crystals), and static ones under 20 were 4% off (85, mostly measured at room temperature)."}, "notes": ["In our tests on crystals that have gaps under 1.5 eV and no Pb or Bi, the electronic permittivity was up to 40% off.", "The indices and the reflectance, at normal incidence, hold well below the gap and above the vibrations, and the polarisability is by Clausius and Mossotti's relation. A single permittivity is a mean over directions, and the single index and the reflectance follow from the mean electronic permittivity. The principal indices are listed lowest first, and the birefringence is their spread.", "Tensors have x along a and y in the plane of a and b, and a Born tensor is that of the atom at its site's listed position, with a row for each direction of the field. An element's sites are numbered in the structure's order.", "The listed frequencies are harmonic, at Γ and transverse, with each degenerate set given once. Stability away from Γ wasn't calculated.", "The remaining notes are on the crystal's structure and ground state.", "The gap in r²SCAN is typically 20 to 30% too narrow, by our tests."], "caution": "Some of these results are doubtful; see the notes after them.", "values": {"static_permittivity": 18.5, "electronic_permittivity": 14.6, "ionic_permittivity": 3.84, "refractive_index": 3.82, "principal_refractive_indices": [3.734, 3.734, 3.992], "birefringence": 0.257, "reflectance_below_the_gap": 0.343, "electronic_polarisability_Å3_per_formula_unit": 10.0, "static_permittivity_tensor": [[17.8, 0, 0], [0, 17.8, 0], [0, 0, 19.7]], "electronic_permittivity_tensor": [[13.9, 0, 0], [0, 13.9, 0], [0, 0, 15.9]], "born_charges_e": [{"site": "Li", "mean": 1.37, "tensor": [[1.59, 0, 0], [0, 1.07, -0.1], [0, -0.3, 1.46]]}, {"site": "Si1", "mean": 0.48, "tensor": [[1.11, 0, 0], [0, -0.07, -0.53], [0, -0.04, 0.4]]}, {"site": "Si2", "mean": 0.3, "tensor": [[0.27, 0, 0], [0, 0.07, 0.32], [0, 0.43, 0.56]]}, {"site": "B", "mean": -2.15, "tensor": [[-2.02, -0.06, -0.1], [-0.06, -2.02, -0.1], [-0.14, -0.14, -2.42]]}], "infrared_active_frequencies_cm-1": [210, 235, 252, 270, 285, 315, 331, 331, 370, 391, 392, 419, 448, 616, 618, 670, 677, 680], "permittivity_that_each_adds": [0.3, 0.06, 0.08, 0.54, 0.02, 0.91, 0.01, 0.0, 0.0, 0.07, 0.65, 0.09, 0.14, 0.09, 0.42, 0.33, 0.0, 0.13], "other_optical_frequencies_cm-1": [176, 208, 212, 222, 222, 226, 227, 234, 236, 243, 251, 253, 261, 264, 268, 290, 292, 296, 298, 308, 311, 318, 319, 326, 355, 357, 364, 373, 379, 382, 396, 425, 426, 430, 437, 439, 440, 458, 472, 612, 619, 625, 645, 670, 676, 678, 680, 680, 685, 687, 692, 698], "highest_polar_longitudinal_frequency_cm-1": 692}, "structure": {"origin_choice": 2, "cell": {"a": 6.821, "c": 8.825}, "sites": [["Li", "8g", 0.25, 0.5037, 0.077], ["Si", "8g", 0.25, 0.0692, 0.3639], ["Si", "8g", 0.25, 0.5668, 0.6203], ["B", "8f", 0.5083, 0.4917, 0.25]], "relaxed_in": "r²SCAN", "starting_structure": "a calculated one from the Materials Project"}, "ground_state": {"method": "r²SCAN", "program": "dft", "energy_above_hull_meV_per_atom": 5, "magnetic_order": "none"}, "notes_on_the_results": {"notes": ["The k-mesh may be coarse for the vibrations. It wasn't refined further, since a small error in their forces would change the static permittivity by under 4%.", "The least direct gap is only 1.43 eV in r²SCAN, whose gaps are usually too narrow, so the electronic permittivity and the figures that grow with it may be too large. In our tests r²SCAN's ε∞ was 7% above measurement in GaAs, but 29% in Cu₂O, whose band edge has d states.", "Of the 3.84 that the ions add to the mean permittivity, 0.91 comes from the vibration at 315 cm⁻¹ (kinetic energy 75% Li and 23% Si), 0.65 from that at 392 cm⁻¹ (69% Li and 27% Si) and 0.54 from that at 270 cm⁻¹ (64% Si and 31% Li). The lowest vibration that adds 0.1 or more is at 210 cm⁻¹ (51% Li and 45% Si), and adds 0.30. The polar vibrations' mean frequency, weighted by what each adds and taken over inverse squares, is 335 cm⁻¹.", "The lowest optical vibration's kinetic energy is 73% Si and 18% B, and the highest one's 91% B.", "The structure's symmetry forbids piezoelectricity."]}, "run_times": {"this_property": ["r²SCAN DFPT Γ-point phonons, permittivity and Born charges with their ground state (32 atoms, 64 k-points, further k-points of its own for the field's response): 92 s on 16 vCPUs (Intel Xeon)."]}}